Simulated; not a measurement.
{"formula": "LiAgZrF6", "space_group": "P-31c", "property": "band gap", "method": {"name": "HSE06, without phonons or spin–orbit coupling, but for the values that name the coupling", "program": "dft"}, "structure": {"cell": {"a": 5.375, "c": 10.222}, "sites": [["Li", "2c", "1/3", "2/3", 0.25], ["Ag", "2b", 0, 0, 0], ["Zr", "2d", "2/3", "1/3", 0.25], ["F", "12i", 0.0018, 0.3712, 0.6426]], "relaxed_in": "r²SCAN", "starting_structure": "a calculated one from the Alexandria database"}, "values": {"band_gap_eV": 5.45, "gap_type": "indirect", "valence_top_at": "M", "conduction_bottom_at": "Γ", "least_direct_gap_eV": 5.5, "least_direct_gap_at": "Γ", "band_gap_with_spin_orbit_eV": 5.38}, "ground_state": {"method": "r²SCAN", "program": "dft", "energy_above_hull_meV_per_atom": 57, "band_gap_eV": 3.87, "magnetic_order": "none"}, "notes_on_the_results": {"notes": ["The gap with spin–orbit coupling is HSE06's, less the 0.07 eV that the coupling takes from the gap in r²SCAN on this structure."], "on_the_method": {"known_error": "In our tests on ten ionic halides to which it gave 4 to 6 eV, HSE06 was 1.1 to 2.6 eV narrower than the measured band gap."}}, "run_times": {"this_property": ["HSE06 single point (18 atoms, 32 k-points): 16 s on 16 vCPUs (Intel Xeon).", "r²SCAN+SOC single point with band energies (18 atoms, 48 k-points, with a search for the band edges over many further k-points): 18 s on 16 vCPUs (Intel Xeon).", "Together these used 9.1 vCPU-minutes.", "Of these, the runs added for a study of the band edges with spin–orbit coupling (methods run: r²SCAN+SOC) used 4.8 vCPU-minutes.", "A calculation may also rest on runs that weren't added for it."]}}